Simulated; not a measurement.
{"formula": "SrMgPd2In4", "space_group": "Amm2", "property": "orbital make-up of the electronic states", "method": {"name": "r²SCAN, with Löwdin's projections of the states", "program": "our DFT code", "known_error": "In our tests on 61 crystals, our DFT code and VASP agreed within 0.05 eV on a centre and 1 point on a share nine times in ten, but another choice of orbitals often changes a share by 10 to 60% of itself, and typically moves a centre by 0.1 eV, or by 0.3 for an early metal's d and 0.7 for a metal's p."}, "notes": ["Our DFT code projects the states on free atoms' orbitals, made orthogonal by Löwdin's method, and our own script averages over energy, so counts and shares are approximate.", "A shell's centre is the mean energy of the middle 80% of its filled states, over all its element's atoms, and its marks are the means around their 10% and 90% points. Its count includes its share of the bonds, so a formally empty shell has one too.", "Energies are from the Fermi level, and states are counted down to −12 eV, or −17 for In 5s and In 5p. A shell may have gaps between its marks, so its centre is a mean and needn't be a level. Weight in a distant band can pull a mark far out, and the centre too.", "Densities of states are of both spins, and are converged to about 5%, except beside narrow peaks and in dips. Those at the Fermi level are averaged over about 0.1 eV, so beside a steep edge they take in its tail.", "The rest of the states lies in shells that aren't named, such as most elements' outer s, or in no orbital, as between the atoms. Most metals' empty p shells aren't projected on, so their neighbours' counts and shares take in part of that weight.", "The empty d shell of Sr is projected on for the shares, and not for the counts.", "The d shell of Sr is wide enough to take in part of the neighbours' states, so its weight at the Fermi level can be too high.", "These states are calculated without spin–orbit coupling, which would split In 5p."], "values": {"filled_shells": {"Pd 4d": {"electrons_per_atom": 9.4, "centre_eV": -3.26, "lower_mark_eV": -4.3, "upper_mark_eV": -2.2}, "In 5s": {"electrons_per_atom": 1.2, "centre_eV": -5.71, "lower_mark_eV": -8.1, "upper_mark_eV": -1.6}, "In 5p": {"electrons_per_atom": 2.4, "centre_eV": -2.79, "lower_mark_eV": -6.5, "upper_mark_eV": -0.5}}, "states_at_the_fermi_level_per_eV_per_atom": 0.28, "mean_states_per_eV_per_atom_in_ranges_from_the_fermi_level": {"−1.5 to 0 eV": 0.42, "−0.3 to 0 eV": 0.34, "0 to 0.3 eV": 0.29, "0 to 1.5 eV": 0.32}, "shares_at_the_fermi_level_percent": {"In 5p": 57, "Pd 4d": 12, "Sr 4d": 11, "In 5s": 8, "the rest": 12}, "states_at_the_fermi_level_per_eV_per_atom_of_its_element": {"Sr 4d": 0.25, "Pd 4d": 0.14, "In 5s": 0.044, "In 5p": 0.32}}, "structure": {"cell": {"a": 7.935, "b": 4.467, "c": 10.19}, "sites": [["Sr", "2a", 0, 0, 0], ["Mg", "2b", 0.5, 0, 0.1295], ["Pd", "2a", 0, 0, 0.2843], ["Pd", "2b", 0.5, 0, 0.8539], ["In", "4c", 0.2091, 0, 0.7074], ["In", "4c", 0.3105, 0, 0.4171]], "relaxed_in": "r²SCAN", "starting_structure": "a calculated one from the Open Quantum Materials Database"}, "ground_state": {"method": "r²SCAN", "program": "our DFT code", "energy_above_hull_meV_per_atom": 65, "magnetic_order": "none"}, "notes_on_the_results": {"notes": ["Within 1.5 eV of the Fermi level the density of states, per eV and atom and averaged over about 0.1 eV, is highest (0.50) at −1.15 eV. Within 1.5 eV of the Fermi level it is lowest (0.28) at +0.05 eV."]}, "run_times": {"this_property": ["Our DFT code, r²SCAN single point with density of states, 2 runs (8 atoms, 405 k-points, 2,304-point k-mesh for the density of states): 45 to 58 s each on 16 vCPUs (AMD EPYC).", "Of these, the runs added for the analysis of the shells (methods run: r²SCAN) used 15 vCPU-minutes.", "Of these, the runs added for the analysis of the Fermi level (methods run: r²SCAN) used 12 vCPU-minutes.", "A calculation may also rest on runs that weren't added for it."]}}